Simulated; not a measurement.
{"material": "A free film of monoclinic (P2₁/c) Hf0.5Zr0.5O2 with (111) faces, 5 layers of cations thick, at its crystal's own lattice, with 1 × (HF taken up) on each face of the cell", "series": ["A free film of monoclinic (P2₁/c) Hf0.5Zr0.5O2 with (111) faces, 5 layers of cations thick, at its crystal's own lattice, with both faces ended alike. What changes is the ending.", "A free film of a compound in the phase monoclinic (P2₁/c) with (111) faces, 5 layers of cations thick, at its crystal's own lattice, with 1 × (HF taken up) on each face of the cell. What changes is the compound.", "A free film of Hf0.5Zr0.5O2 with faces that come from the fluorite cube's {111}, 5 layers of cations thick, at its crystal's own lattice, with 1 × (HF taken up) on each face of the cell. What changes is the phase and its face.", "A free film of monoclinic (P2₁/c) Hf0.5Zr0.5O2 with (111) faces, 5 layers of cations thick, at its crystal's own lattice, with n × (HF taken up) on each face of the cell. What changes is the number n."], "method": "Plane-wave PAW DFT in VASP 6.6.1, with static nuclei and a 600 eV cutoff, on a neutral periodic film of Zr10Hf10O40F2H2 with 14 Å of vacuum and a dipole correction. It was cut from the crystal's r²SCAN+rVV10 structure (indexed on a cell of 5.107, 5.209 and 5.268 Å at 90.0°, 99.2° and 90.0°), with a face of 7.295 × 7.409 Å at 115.0°. Hf and Zr fill alternate planes, which cross the film. Energies are on a 1×2 k-mesh that is shifted off Γ. Levels are on a 2×2 one with Γ, which can miss a band's edge, and so are HSE06's energies, as differences from r²SCAN+rVV10's. One-shot HSE06 is HSE06's energy and levels on r²SCAN+rVV10's orbitals, without self-consistency. There is no vibrational energy, substrate or electrode. The learned potential PET-MAD, with an electrostatic term of ours, relaxed 846 arrangements of a face on 1 cut of the crystal, with the inside held, and then 45 whole films. With its steps, r²SCAN+rVV10 relaxed 3 structures, and this is the lowest that keeps the phase. The others ended +0.14 and +0.18 eV from it. No larger cell was searched, and no other phase unless the film fell into it. Every atom was free, with no symmetry. The other functionals' values are single points on that structure and on its crystal's. By our own marks, a film keeps its phase if at most a twentieth of its middle layers' bonds break, as few are new, and as vectors they lie within 0.42 Å of the crystal's on average. A bond that moves by over 1.2 Å counts as broken.", "known_errors": ["We have no measured energy for this sort of ending.", "The crystals' ionisation energies in HSE06, one-shot or self-consistent, against 9 from photoemission on oxides and GaN: 7% off on average (our mark is 10%), and 3 are too large in size; the changes between them are 71% off (mark 50%), and 24 of 27 go the right way. This missed our marks.", "A search with twice the effort, from another seed, found a lower form, by over 0.02 J/m², in 3 of 34 films with an ending or moved ions that keep their phase. The largest gain was 0.09 J/m², or 8% of their mean surface energy.", "The records give the forms so found, but a film with no such start may have missed as much.", "With hydrogen on the faces, the levels depend on which of several nearly tied arrangements is lowest. In 33 of our first 94 watered films with several forms, those within 0.1 eV of each other differed by over 0.5 eV in the vacuum's step, and by up to 1.9 eV, or 30% of an ionisation energy.", "In PBEsol, Quantum ESPRESSO's energies for each area differ from VASP's by 1.1% on average, in 82 of our bare films.", "On average over the 306 of our bare Hf0.5Zr0.5O2 films that had both, one-shot HSE06 differs from self-consistent HSE06 by 0.2% in the energy for each area, +0.05 eV (+0.6%) in the ionisation energy and +0.13 eV (+2.4%) in the gap."], "thickness_at_the_crystal's_density_nm": 1.41, "r²SCAN+rVV10_phase": "Of the 56 bonds that its middle has as cut, it has broken 0, and it has made 0 new. As vectors they lie 0.06 Å from the crystal's. The coordination there is 6.7. So it keeps its phase.", "energies": {"about": "The film's energy over that of its crystal and the gases, for the area of its two faces, so it's their mean. The cell takes up 2 HF, as free molecules at 0 K.", "surface_energy_J_per_m2": {"r²SCAN+rVV10": 0.878, "r²SCAN": 0.679, "PBEsol": 0.649, "LDA": 0.772, "one-shot HSE06": 0.618, "spread_as_percent_of_the_main_value": 30}, "the_compound's_usual_phase": "monoclinic (P2₁/c)", "the_film's_energy_over_that_phase's_crystal_and_the_gases_meV_per_cation": {"r²SCAN+rVV10": 268.4, "r²SCAN": 207.5, "PBEsol": 198.5, "LDA": 235.9, "one-shot HSE06": 188.9}, "coverage": "2.04 × (HF taken up) per nm²", "energy_of_the_change_from_the_bare_film_eV": {"for": "each (HF taken up)", "r²SCAN+rVV10": -2.341, "r²SCAN": -2.237, "PBEsol": -2.111, "LDA": -2.468, "one-shot HSE06": -2.067, "methods_agree_on_the_sign": "yes"}}, "r²SCAN+rVV10_stress": {"about": "The film's stress beyond its crystal's, as the mean of its two faces. It's positive where a face would shrink, and x is along the cell's first axis.", "surface_stress_N_per_m": {"xx": 4.24, "yy": 1.2, "xy": -0.85}}, "levels_eV": {"the_top's_vacuum_over_the_bottom's": {"r²SCAN+rVV10": 0.02, "r²SCAN": 0.02, "PBEsol": 0.02, "LDA": 0.02}, "about_the_edges": "Against the vacuum beside each face. The film's own edges are its last filled and first empty levels, wherever in the film they lie. The crystal's edges are those of the bulk, placed by the mean potential at the middle layers' cations, so they leave out surface states and confinement.", "the_film's_own_edges": {"r²SCAN+rVV10": {"top": {"ionisation_energy": 7.63, "electron_affinity": 3.26}, "bottom": {"ionisation_energy": 7.61, "electron_affinity": 3.24}, "gap": 4.37}, "one-shot HSE06": {"top": {"ionisation_energy": 8.36, "electron_affinity": 2.81}, "bottom": {"ionisation_energy": 8.35, "electron_affinity": 2.79}, "gap": 5.56}}, "the_crystal's_edges": {"r²SCAN+rVV10": {"top": {"ionisation_energy": 7.7, "electron_affinity": 3.43}, "bottom": {"ionisation_energy": 7.68, "electron_affinity": 3.41}, "gap": 4.27}, "one-shot HSE06": {"top": {"ionisation_energy": 8.43, "electron_affinity": 2.98}, "bottom": {"ionisation_energy": 8.41, "electron_affinity": 2.96}, "gap": 5.45}}, "change_in_the_crystal's_ionisation_energy_from_the_bare_film_as_the_faces'_mean": {"r²SCAN+rVV10": 0.41, "one-shot HSE06": 0.41, "methods_agree_on_the_sign": "yes"}}, "r²SCAN+rVV10_structure": {"about": "Coordinations are Hoppe's effective ones, with their weighted bond lengths. An anion's charge is Bader's, with its hydrogens'. A face's anions are those down to 1.2 Å under its outer layer of cations.", "space_group_within_0.05_A": "P1", "its_cut_leaves_two_like_faces": true, "the_crystal": {"coordination": 6.7, "bond_A": 2.134, "bader_charge_e": 2.66, "anions": ["4 O on 3 cations at 2.09 Å, -1.31 e", "4 O on 4 cations at 2.20 Å, -1.36 e"]}, "layers_of_cations_from_the_top": {"coordination": [5.9, 6.6, 6.7, 6.6, 5.9], "bond_A": [2.113, 2.128, 2.132, 2.128, 2.111], "bader_charge_e": [2.66, 2.66, 2.66, 2.66, 2.65]}, "spacings_between_them_A": [2.833, 2.833, 2.835, 2.829], "their_changes_from_the_crystal's_percent": [0.3, 0.3, 0.4, 0.2], "each_face's_anions_and_any_foreign_ones_inside": {"top": ["1 F on 1 cation at 1.98 Å, -0.74 e", "1 O on 2 cations at 2.01 Å, -1.28 e", "4 O on 3 cations at 2.14 Å, -1.32 e", "2 O on 4 cations at 2.20 Å, -1.34 e", "1 OH on 2 cations at 2.14 Å, -0.66 e"], "bottom": ["1 F on 1 cation at 1.98 Å, -0.74 e", "1 O on 2 cations at 2.01 Å, -1.27 e", "4 O on 3 cations at 2.14 Å, -1.32 e", "2 O on 4 cations at 2.20 Å, -1.34 e", "1 OH on 2 cations at 2.14 Å, -0.66 e"]}, "cell_A": [[7.295, 0.0, 0.0], [-3.13, 6.715, 0.0], [0.0, 0.0, 28.8]], "fractional_positions": {"F": "0.7165 0.4697 0.7572; 0.8457 0.6883 0.2428", "H": "0.4747 0.3074 0.7521; 0.0881 0.8378 0.2477", "O": "0.3424 0.2450 0.7366; 0.9923 0.3368 0.7249; 0.5301 0.9732 0.7217; 0.9615 0.8578 0.7151; 0.1810 0.6754 0.6805; 0.5761 0.5372 0.6750; 0.1330 0.1664 0.6615; 0.7621 0.2682 0.6566; 0.7138 0.9128 0.6375; 0.3484 0.0023 0.6299; 0.8988 0.6506 0.6231; 0.2973 0.5013 0.6160; 0.5358 0.3353 0.5799; 0.9404 0.1804 0.5721; 0.4865 0.8241 0.5665; 0.1413 0.9257 0.5562; 0.0590 0.5611 0.5403; 0.7145 0.6680 0.5333; 0.2617 0.3170 0.5224; 0.6627 0.1630 0.5175; 0.9004 0.9937 0.4812; 0.3013 0.8348 0.4754; 0.8473 0.4834 0.4665; 0.5091 0.5907 0.4588; 0.4266 0.2261 0.4429; 0.0745 0.3268 0.4331; 0.6223 0.9702 0.4254; 0.0274 0.8213 0.4189; 0.2659 0.6557 0.3831; 0.6640 0.5007 0.3748; 0.2133 0.1490 0.3697; 0.8543 0.2383 0.3610; 0.8055 0.8827 0.3423; 0.4297 0.9868 0.3380; 0.9868 0.6127 0.3230; 0.3808 0.4804 0.3187; 0.6012 0.3003 0.2838; 0.0336 0.1781 0.2758; 0.5695 0.8129 0.2749; 0.2224 0.9007 0.2624", "Hf": "0.8114 0.0540 0.6993; 0.2700 0.9826 0.6987; 0.6244 0.6457 0.6054; 0.1806 0.7124 0.6000; 0.9837 0.3045 0.5036; 0.5509 0.3795 0.5029; 0.3484 0.9670 0.4086; 0.9070 0.0326 0.4032; 0.2921 0.7142 0.3093; 0.7066 0.6175 0.3034", "Zr": "0.8555 0.5364 0.6962; 0.2709 0.4404 0.6907; 0.6566 0.1211 0.5957; 0.2140 0.1862 0.5904; 0.0124 0.7743 0.4961; 0.5787 0.8485 0.4953; 0.3826 0.4408 0.3990; 0.9379 0.5057 0.3934; 0.2929 0.1695 0.2999; 0.7526 0.0981 0.2986"}}, "run_times": ["a crystal's r²SCAN+rVV10 relaxation in VASP, with steps from PET-MAD (12 atoms): 255 s on 16 vCPUs (AMD EPYC).", "a search of the faces with the learned potential PET-MAD, 5 runs (60 to 64 atoms): 207 to 643 s each on 16 vCPUs (AMD EPYC, Intel Xeon).", "a film's r²SCAN+rVV10 relaxation in VASP, with steps from PET-MAD, 4 runs (60 to 64 atoms): 554 to 4,749 s each on 16 vCPUs (AMD EPYC, Intel Xeon).", "relaxations with the learned potential PET-MAD, 3 runs (60 to 64 atoms): 35 to 81 s each on 8 vCPUs (AMD EPYC, Intel Xeon).", "a film's single points in VASP, in r²SCAN+rVV10, r²SCAN, PBEsol and the LDA, with Bader's charges by critic2, 2 runs (60 to 64 atoms): 1,154 to 2,049 s each on 16 vCPUs (Intel Xeon).", "a film's one-shot HSE06 single point in VASP, after one in r²SCAN+rVV10, 2 runs (60 to 64 atoms): 1,408 to 1,545 s each on 16 vCPUs (AMD EPYC).", "a crystal's single points in VASP, in r²SCAN+rVV10, r²SCAN, PBEsol and the LDA, with Bader's charges by critic2 (12 atoms): 268 s on 8 vCPUs (AMD EPYC).", "a crystal's one-shot HSE06 single point in VASP, after one in r²SCAN+rVV10, 2 runs (12 atoms): 210 to 264 s each on 8 vCPUs (AMD EPYC).", "a crystal's single points in VASP, in r²SCAN+rVV10, r²SCAN, PBEsol and the LDA, with Bader's charges by critic2 (12 atoms): 322 s on 16 vCPUs (AMD EPYC).", "a molecule's r²SCAN+rVV10 relaxation in VASP, and its single points in the other functionals (2 atoms): 496 s on 16 vCPUs (AMD EPYC)."]}